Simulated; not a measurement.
{"formula": "Ba3GeP4", "space_group": "Pnma", "property": "relaxed structure and formation energy", "method": {"name": "r²SCAN+rVV10", "program": "dft"}, "notes": ["A learned potential took the relaxation's first steps, and DFT finished it. No distortion of lower symmetry was looked for, except any that an order of spins or orbitals brings, so the crystal may be unstable against one.", "The hull is built from a list of measured and predicted phases of these elements, in the same method. Most of those were relaxed by a learned potential and then loosely by DFT, which in a few left the potential's cell as it was.", "A label such as Ba1 counts that element's sites, in the structure's order.", "The formation energy is relative to bcc Ba, diamond Ge and black P (measured enthalpies usually start from red P or else from white P, which lies higher).", "Our list of phases has no other structure of this formula, so none was compared."], "caution": "Some of these results are doubtful; see the notes after them.", "values": {"formation_energy_eV_per_atom": -1.013, "energy_above_hull_meV_per_atom": 37, "cohesive_energy_eV_per_atom": 4.13, "band_gap_eV": 0.8, "gap_is_direct": false, "least_direct_gap_eV": 0.92, "density_g_per_cm3": 4.54, "volume_Å3_per_atom": 27.85, "magnetic_order": "none", "dimensions_of_bonding": 3, "is_polar": false, "nearest_neighbours_Å": {"Ge–P": 2.27, "P–P": 2.27, "Ba–P": 3.08}, "neighbours": {"Ba1": "7 P at 3.13 to 3.38 Å", "Ba2": "8 P (7 at 3.08 to 3.53 and 1 at 4.10 Å), 2 Ge at 3.66 and 3.73 Å and 2 Ba at 3.87 and 4.02 Å", "Ge": "4 P (1 at 2.27, 1 at 2.30 and 2 at 2.52 Å) [GeP₄, with angles of 97, 111, 113 and 124°]", "P1": "1 Ge at 2.30 Å and 6 Ba at 3.23 to 3.53 Å", "P2": "1 Ge at 2.27 Å and 5 Ba (2 at 3.08, 1 at 3.13 and 2 at 3.14 Å)", "P3": "1 P at 2.27 Å, 1 Ge at 2.52 Å (P–P–Ge 127°) and 6 Ba (5 at 3.27 to 3.42 and 1 at 4.10 Å)"}, "shortest_distances_of_other_pairs_Å": {"Ba–Ge": 3.58}, "lowest_mixture_of_other_formulas": [{"formula": "Ba2GeP2", "space_group": "P2_1/c", "share_of_atoms": 0.625, "formation_energy_eV_per_atom": -1.07, "structure_is_from": "the Materials Project"}, {"formula": "BaP2", "space_group": "P2_1/c", "share_of_atoms": 0.375, "formation_energy_eV_per_atom": -1.016, "structure_is_from": "the Materials Project"}], "energy_above_that_mixture_meV_per_atom": 37}, "structure": {"cell": {"a": 8.4, "b": 10.746, "c": 9.874}, "sites": [["Ba", "4c", 0.1654, 0.25, 0.0894], ["Ba", "8d", 0.0387, 0.5465, 0.3133], ["Ge", "4c", 0.2733, 0.25, 0.5518], ["P", "4c", 0.0498, 0.25, 0.4169], ["P", "4c", 0.208, 0.25, 0.7749], ["P", "8d", 0.1193, 0.5428, 0.9734]], "relaxed_in": "r²SCAN+rVV10", "before_relaxation": {"source": "a calculated one from the Alexandria database", "space_group": "Pnma", "cell": {"a": 8.532, "b": 10.837, "c": 10.008}, "sites": [["Ba", "4c", 0.1633, 0.25, 0.0856], ["Ba", "8d", 0.0416, 0.547, 0.3114], ["Ge", "4c", 0.27, 0.25, 0.5498], ["P", "4c", 0.0494, 0.25, 0.4142], ["P", "4c", 0.2056, 0.25, 0.7724], ["P", "8d", 0.1177, 0.5419, 0.9723]]}}, "notes_on_the_results": {"notes": ["Through its 7 P, Ba1 shares faces with 6 Ba, edges with 4 Ba and 1 Ge, and corners with 8 Ba and 5 Ge. Through its 8 P, Ba2 shares faces with 7 Ba and 1 Ge, edges with 2 Ba and 2 Ge, and corners with 12 Ba and 1 Ge. Through its 4 P, Ge shares faces with 2 Ba, edges with 5 Ba, and corners with 7 Ba.", "No moments survive from a start with parallel spins.", "The band gap is indirect, from a point near k = (0.39, 0, 0) to a point near k = (0, 0, 0.4). The least direct gap lies at a point near k = (0.28, 0, 0). Here k is in the reciprocal axes of the conventional cell.", "At its size, the gap in r²SCAN+rVV10 is typically 20 to 40% too narrow, by our tests, and can be under half the real one."], "on_the_method": {"known_error": "On compounds with a large volume per atom in our tests, it missed measured formation enthalpies by 0.06 eV per atom and volumes by 1.7% on average. Its competing phases and elements may have used any of our builds. Put on one zero, their energies agreed within 0.13 meV per atom in nine of ten, but about one magnetic run in fifty ended in another state."}}, "run_times": {"relaxation_and_ground_state": ["The learned potential PET-MAD, first guess at the structure, which DFT may not use (32 atoms): 14 s on 4 vCPUs (AMD EPYC).", "r²SCAN+rVV10 single point, 2 runs (32 atoms): 17 s (54 k-points) and 18 s (3×3×3 k-mesh, spin-polarised) on 16 vCPUs (AMD EPYC).", "r²SCAN+rVV10 relaxation (32 atoms, 24 k-points, 8 steps): 25 s on 16 vCPUs (AMD EPYC).", "r²SCAN+rVV10 single point with band energies, 5 runs (32 atoms, 36 k-points): from 14 s (bands at 10 k-points) to 32 s (bands at 35 k-points) on 16 vCPUs (AMD EPYC), summing to 1.8 min.", "Together these used 46 vCPU-minutes."]}}